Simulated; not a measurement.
{"formula": "CsSr2OsO5", "space_group": "Immm", "property": "refractive index and optical absorption", "method": {"name": "r²SCAN by independent particles, moved to HSE06's gap, without excitons, local fields, phonons or spin–orbit coupling", "program": "dft", "known_error": "We have no test on magnets, and in our tests on 54 other crystals with direct gaps over 1.2 eV, it missed the refractive index measured below the gap by 3% on average."}, "notes": ["In a magnet one shift for all transitions is crude, and those within an ion's own shell, which colour many such crystals, are missing. If p, d or f levels of Os form a band edge, spin–orbit coupling mixes them, which can brighten a weak or forbidden transition, though not one that parity forbids.", "Spin–orbit coupling, which is left out, may change the gap and this spectrum.", "The onsets share the error of HSE06's gap. In our one test on a magnet of a 4d or 5d metal HSE06's gap was about 2 eV wider than the measured one, and in 44 magnetic insulators of 3d metals it missed by 0.7 eV on average.", "The remaining notes are on the crystal's structure and ground state.", "With spin–orbit coupling a gap in r²SCAN is usually too narrow, so it needn't be nearer the real one than the gap without.", "The magnetic orders were compared without spin–orbit coupling, which is strong on Os, and can change which is lowest.", "r²SCAN can choose the wrong magnetic order, or give one to a crystal that really has none."], "caution": "Some of these results are doubtful; see the notes after them.", "values": {"refractive_index_at_long_wavelengths": 2.17, "electronic_permittivity": 4.72, "refractive_index_at_589_nm": 2.36, "refractive_index_at_589_nm_by_polarisation": {"along a": 2.7, "along b": 2.13, "along c": 2.21}, "birefringence_at_long_wavelengths": 0.294, "birefringence_at_589_nm": 0.578, "abbe_number": null, "onset_of_direct_absorption_at_1_per_μm_eV": 2.67, "onset_above_band_gap_eV": 0.1, "onset_of_direct_absorption_at_10_per_μm_eV": 2.8, "direct_absorption_at_589_nm_per_μm": 0, "efficiency_of_an_ideal_solar_cell_0.5_μm_thick_by_direct_absorption_percent": 7.9}, "structure": {"cell": {"a": 3.939, "b": 6.403, "c": 11.328}, "sites": [["Cs", "2a", 0, 0, 0], ["Sr", "4j", 0.5, 0, 0.276], ["Os", "2c", 0.5, 0.5, 0], ["O", "2d", 0.5, 0, 0.5], ["O", "8l", 0, 0.2068, 0.3691]], "relaxed_in": "r²SCAN", "starting_structure": "a calculated one from the Alexandria database"}, "ground_state": {"method": "r²SCAN", "program": "dft", "energy_above_hull_meV_per_atom": 0, "magnetic_order": "antiferromagnetic"}, "notes_on_the_results": {"notes": ["Every transition is moved up by 1.28 eV, which makes the least direct gap 2.66 eV, as in HSE06. The band gap in HSE06 is 2.57 eV, and without phonons nothing is absorbed between the two.", "The transition across r²SCAN's least direct gap is weak: its Kane energy 2|p|²/m is 0.05 eV, as a mean over polarisations (0.10 along a, 0.05 along b and 0.00 along c). That is summed over the 2 transitions within about 0.03 eV of the lowest. No transition at that point up to 3.0 eV higher has a mean Kane energy of 1 eV.", "The polarisations' onsets lie close together: their spread, from where one reaches 1 per μm to where all do, is 0.03 eV.", "Up to 10 eV, the mean ε₂, smoothed by 0.1 eV, has peaks of 7.3 at 2.9 eV, 5.6 at 4.9 eV, 5.2 at 8.5 eV and 6.0 at 9.4 eV.", "The mean index rises by 0.3185 from 656 to 486 nm, for an Abbe number of 4.3, which doesn't count, since the crystal absorbs at or near those wavelengths.", "Sunlight (AM1.5G) offers 5.4 mA/cm² above the band gap of 2.57 eV, of which a film 500 nm thick on a mirror, with no reflection at its front, absorbs 3.8 by direct transitions. With only the radiative loss of a perfect absorber with that gap, a film's efficiency would be 7.9%.", "The order of its spins splits polarisations that the given structure makes alike, so the spread of the onsets is unsure, and the birefringence may owe something to that order.", "The remaining notes are on the crystal's structure and ground state.", "Without a U, the gap in r²SCAN of a compound with moments on an open d shell can be several times too narrow."]}, "run_times": {"this_property": ["HSE06 single point with band energies (18 atoms, 3×3×3 k-mesh, bands at 6 k-points, spin-polarised): 47 s on 16 vCPUs (Intel Xeon).", "r²SCAN single point with independent-particle optics (18 atoms, 150 k-points, 75-point k-mesh for the optics, 164 bands, k·p interpolation between the k-points, spin-polarised): 1.7 min on 16 vCPUs (Intel Xeon).", "r²SCAN single point with independent-particle optics (18 atoms, 150 k-points, 1 k-point for the optics, 55 empty bands, spin-polarised): 44 s on 16 vCPUs (Intel Xeon).", "Together these used 51 vCPU-minutes."]}}